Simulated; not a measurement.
{"formula": "Ti4GaGe7", "space_group": "I-4m2", "property": "electric field gradients and quadrupole couplings", "method": {"name": "r²SCAN", "program": "dft", "known_error": "In our tests on 74 crystals, 83 quadrupole couplings of various elements lay typically 10% from the measured ones, and within 25% four times in five, though small ones can be far off."}, "notes": ["The gradients are for atoms at rest. Vzz is the tensor's principal value of largest size. A coupling is the size of eQVzz/h, for the isotope's tabulated quadrupole moment Q (Stone, IAEA, INDC(NDS)-0833, 2021). A site's number counts its element's sites in the structure's order."], "caution": "Some of these results are doubtful; see the notes after them.", "values": {"sites": {"Ti1": {"Vzz_1e21_V_per_m2": 0.17, "asymmetry": 0.87, "isotope": "49Ti", "quadrupole_coupling_size_MHz": 1.02, "highest_NQR_line_MHz": 0.2}, "Ti2": {"Vzz_1e21_V_per_m2": -0.6, "asymmetry": 0.91, "isotope": "49Ti", "quadrupole_coupling_size_MHz": 3.61, "highest_NQR_line_MHz": 0.704}, "Ga": {"Vzz_1e21_V_per_m2": -2.79, "asymmetry": 0.0, "Vzz_axis": "along c", "isotope": "69Ga", "quadrupole_coupling_size_MHz": 11.6, "highest_NQR_line_MHz": 5.78}, "Ge1": {"Vzz_1e21_V_per_m2": -3.49, "asymmetry": 0.0, "isotope": "73Ge", "quadrupole_coupling_size_MHz": 16.6, "highest_NQR_line_MHz": 2.76}, "Ge2": {"Vzz_1e21_V_per_m2": -8.51, "asymmetry": 0.0, "isotope": "73Ge", "quadrupole_coupling_size_MHz": 40.3, "highest_NQR_line_MHz": 6.72}, "Ge3": {"Vzz_1e21_V_per_m2": -8.78, "asymmetry": 0.0, "isotope": "73Ge", "quadrupole_coupling_size_MHz": 41.6, "highest_NQR_line_MHz": 6.93}, "Ge4": {"Vzz_1e21_V_per_m2": 12.9, "asymmetry": 0.37, "isotope": "73Ge", "quadrupole_coupling_size_MHz": 61.1, "highest_NQR_line_MHz": 10.1}, "Ge5": {"Vzz_1e21_V_per_m2": 15.0, "asymmetry": 0.32, "isotope": "73Ge", "quadrupole_coupling_size_MHz": 71.1, "highest_NQR_line_MHz": 11.7}}}, "structure": {"cell": {"a": 3.663, "c": 28.518}, "sites": [["Ti", "4e", 0, 0, 0.1777], ["Ti", "4f", 0, 0.5, 0.0741], ["Ga", "2a", 0, 0, 0], ["Ge", "2b", 0, 0, 0.5], ["Ge", "2c", 0, 0.5, 0.25], ["Ge", "2d", 0, 0.5, 0.75], ["Ge", "4e", 0, 0, 0.3455], ["Ge", "4f", 0, 0.5, 0.5915]], "relaxed_in": "r²SCAN", "starting_structure": "a calculated one, made by putting other elements into a structure from the Materials Project or the Crystallography Open Database and relaxing it with the learned potential PET-OMat"}, "ground_state": {"method": "r²SCAN", "program": "dft", "energy_above_hull_meV_per_atom": 13, "magnetic_order": "none"}, "notes_on_the_results": {"notes": ["By Löwdin's projections, Ga's p orbital along the axis of Vzz holds 0.84 electrons, and the two across it 0.69 each on average. These counts move charge from anions to cations, so they compare only between sites with like neighbours, and to about 0.03 electron. In our tests an imbalance of under 0.2 electron followed the gradient poorly.", "At Ti1, Ti2, Ge1, Ge2, Ge3, Ge4 and Ge5, a coarser mesh of k-points may change the gradient by up to a quarter, or by 0.04 × 10²¹ V/m² where it is small.", "Where the asymmetry is near 1, Vzz's sign and axis say little."]}, "run_times": {"this_property": ["r²SCAN single point with electric field gradients (12 atoms, 1,152 k-points): 24 s on 16 vCPUs (AMD EPYC).", "r²SCAN single point with electric field gradients (12 atoms, 484 k-points): 51 s on 4 vCPUs (AMD EPYC).", "r²SCAN single point (12 atoms, 484 k-points): 66 s on 4 vCPUs (AMD EPYC).", "Together these used 14 vCPU-minutes."]}}